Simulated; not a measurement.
{"formula": "Rb2CeCuF8", "space_group": "P-1", "property": "relaxed structure and formation energy", "method": {"name": "r²SCAN+U (U = 3 eV on Cu)", "program": "dft", "known_error": "On oxides, oxysalts and halides of mono- and divalent Cu in our tests, each left out of the fit of its elements' energies, it missed measured formation enthalpies by 0.02 eV per atom on average."}, "notes": ["The hull is built from a list of measured and predicted phases of these elements, in the same method. Most of those were relaxed by a learned potential and then loosely by DFT, which in a few left the potential's cell as it was.", "The energies of the metals with a U, and of O₂, F₂ and Cl₂, each have a shift that is fitted to measured formation enthalpies.", "A label such as F1 counts that element's sites, in the structure's order.", "The formation energy is relative to bcc Rb, fcc Ce, Cu's fitted energy and F₂'s fitted energy.", "Our list of phases has no other structure of this formula, so none was compared.", "In our tests on five chlorides and bromides, the gap in r²SCAN with a U was up to 1.5 eV too narrow. We have tested no fluoride, whose gap may be several eV too narrow.", "r²SCAN+U can choose the wrong magnetic order, or give one to a crystal that really has none."], "caution": "Some of these results are doubtful; see the notes after them.", "values": {"formation_energy_eV_per_atom": -3.167, "energy_above_hull_meV_per_atom": 53, "band_gap_eV": 1.7, "gap_is_direct": true, "least_direct_gap_eV": 1.7, "density_g_per_cm3": 4.44, "volume_Å3_per_atom": 16.4, "magnetic_order": "ferromagnetic", "kind_of_order_is_decided_in_this_method": false, "net_moment_μB_per_formula_unit": 1.0, "dimensions_of_bonding": 3, "is_polar": false, "nearest_neighbours_Å": {"Cu–F": 1.85, "Ce–F": 2.15, "Rb–F": 2.77}, "neighbours": {"Rb": "8 F at 2.77 to 3.05 Å [2 more F at 3.67 to 3.78 Å]", "Ce": "8 F at 2.15 to 2.38 Å [CeF₈ cube]", "Cu": "4 F (2 at 1.85 and 2 at 1.96 Å) [CuF₄ square]", "F1": "1 Cu at 1.96 Å, 1 Ce at 2.28 Å and 1 Rb at 3.05 Å", "F2": "1 Ce at 2.15 Å and 3 Rb (1 at 2.80, 1 at 2.81 and 1 at 2.99 Å)", "F3": "1 Cu at 1.85 Å and 3 Rb (2 at 2.77 and 1 at 2.78 Å)", "F4": "2 Ce at 2.35 and 2.38 Å (118° apart) and 1 Rb at 2.94 Å"}, "shortest_distances_of_other_pairs_Å": {"Rb–Cu": 3.75, "Rb–Rb": 3.86, "Ce–Cu": 3.88, "Rb–Ce": 3.89}, "lowest_mixture_of_other_formulas": [{"formula": "RbCeF5", "space_group": "C2/c", "share_of_atoms": 0.583, "formation_energy_eV_per_atom": -3.801, "structure_is_by_analogy": true}, {"formula": "RbCuF3", "space_group": "I4/mcm", "share_of_atoms": 0.417, "formation_energy_eV_per_atom": -2.406, "structure_is_from": "the Materials Project"}], "energy_above_that_mixture_meV_per_atom": 53}, "structure": {"cell": {"a": 4.045, "b": 6.998, "c": 7.757, "alpha": 78.21, "beta": 67.46, "gamma": 78.73}, "sites": [["Rb", "2i", 0.4833, 0.4437, 0.2701], ["Ce", "1a", 0, 0, 0], ["Cu", "1b", 0, 0, 0.5], ["F", "2i", -0.2294, 0.0077, 0.3164], ["F", "2i", -0.0305, 0.3109, 0.903], ["F", "2i", 0.1263, 0.7316, 0.5012], ["F", "2i", 0.6136, 0.8712, 0.8984]], "relaxed_in": "r²SCAN+U (U = 3 eV on Cu)", "before_relaxation": {"source": "a calculated one from the Alexandria database", "space_group": "P-1", "cell": {"a": 4.341, "b": 6.479, "c": 8.264, "alpha": 80.06, "beta": 83.15, "gamma": 86.84}, "sites": [["Rb", "2i", 0.3817, 0.4567, 0.2766], ["Ce", "1a", 0, 0, 0], ["Cu", "1b", 0, 0, 0.5], ["F", "2i", 0.0449, 0.0664, 0.2607], ["F", "2i", 0.1069, 0.3003, 0.8533], ["F", "2i", 0.1947, 0.7378, 0.4983], ["F", "2i", 0.4353, 0.8247, 0.9522]]}}, "notes_on_the_results": {"notes": ["DFT reaches this structure both by itself and after a learned potential has taken the relaxation's first steps. No distortion of lower symmetry was looked for, except any that an order of spins or orbitals brings, so the crystal may be unstable against one.", "The lowest orders that were compared lie within 1 meV per magnetic atom of each other, so in this method the crystal would order only below about 10 K, if at all, unless other pairs of spins couple more strongly.", "The crystal's relaxation moved far from the starting structure.", "Through its 8 F, Ce shares edges with 2 Ce, and corners with 2 Cu. Through its 4 F, Cu shares corners with 2 Ce. That count leaves out Rb.", "The magnetic order is undecided, since the lowest states are too close to rank with confidence.", "Occupations of the d shells' natural orbitals, out of 1 for each spin, with U = 3 eV on Cu: Cu, majority 1.00 × 2, 0.99 × 2, 0.98 and minority 1.00 × 2, 0.99, 0.98, 0.24.", "The electrons with a U may settle in several states, and this is the lowest that a search found in this cell.", "The band gap is direct, at the zone-boundary point k = (0.5, 0.5, 0.5). Both edges of the gap belong to the majority spin. The conduction bands are as low at the zone-boundary point k = (0.5, 0.5, 0), to within 0.01 eV. Here k is in the reciprocal axes of the conventional cell."]}, "run_times": {"relaxation_and_ground_state": ["The learned potential PET-MAD, first guess at the structure, which DFT may not use (12 atoms): 25 s on 4 vCPUs (Intel Xeon).", "r²SCAN+U single point, 8 runs (12 atoms): from 28 s (32 k-points, light settings) to 1.9 min (48 k-points, spin-polarised) on 4 vCPUs (Intel Xeon), summing to 7.6 min.", "r²SCAN+U single point, 15 runs (spin-polarised): from 8 s (24 atoms, 16 k-points, light settings) to 81 s (12 atoms, 216 k-points) on 16 vCPUs, summing to 7.0 min.", "r²SCAN+U search for the lowest filling of the orbitals, 3 runs (12 atoms, spin-polarised, light settings): from 28 s (12 k-points) to 30 s (16 k-points) on 4 vCPUs (Intel Xeon), summing to 86 s.", "r²SCAN+U relaxation, 6 runs (12 atoms, spin-polarised): from 20 s (54 k-points, 2 steps) to 4.3 min (48 k-points, 33 steps) on 16 vCPUs (Intel Xeon), summing to 11 min.", "r²SCAN+U single point with band energies, 2 runs (12 atoms, 216 k-points, spin-polarised): 37 s (bands at 45 k-points) and 40 s (bands at 178 k-points) on 16 vCPUs (Intel Xeon).", "Together these used 5.8 vCPU-hours."]}}